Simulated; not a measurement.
{"material": "amorphous Al₇₀Si₃₀ oxynitride with 32% N", "nominal_atomic_percent": {"Al": 28.9, "N": 18.79, "O": 39.93, "Si": 12.38}, "how_its_cells_were_made": "The learned potential PET-MAD-S 1.6 cooled 6 melts of about 99 atoms (starting temperature 3600 to 4200 K) at 78 to 92 K/ps, with its pressure corrected to DFT's, to 45% of their starting temperature, and then to 300 K in a few ps. VASP, in r²SCAN+rVV10 without spin, then relaxed each glass's atoms and volume at 0 K. Springs kept the hot anions from pairing. So fast a quench leaves more disorder than a real glass has, and the composition may really crystallise or unmix.", "cell": "Number 4 of 6. One cell's values scatter about the glass's.", "atoms_in_the_cell": {"Al": 28, "N": 18, "O": 39, "Si": 12}, "structure": {"method": "A learned potential's quench, last relaxed in r²SCAN+rVV10 by our DFT code.", "cubic_cell_side_angstrom": 10.286, "positions_angstrom": {"Al": [[8.58, 3.02, 2.58], [1.04, 10.27, 1.93], [5.8, 5.74, 8.84], [6.94, 4.23, 0.44], [9.6, 4.86, 4.37], [2.13, 3.16, 1.04], [0.71, 7.95, 6.83], [3.52, 3.6, 8.49], [4.39, 9.77, 2.45], [6.38, 1.52, 2.2], [7.25, 3.21, 5.31], [9.91, 4.72, 10.23], [9.64, 4.48, 7.03], [4.54, 4.05, 1.11], [1.03, 2.05, 3.72], [0.26, 0.01, 5.19], [8.91, 1.53, 7.45], [3.03, 8.32, 5.21], [3.33, 8.58, 0.39], [5.24, 5.82, 5.3], [4.22, 1.18, 10.11], [6.33, 2.44, 8.2], [4.16, 3.36, 5.81], [6.79, 8.87, 1.68], [8.72, 6.25, 2.33], [3.04, 6.77, 8.58], [0.57, 7.53, 0.48], [6.89, 10.07, 8.89]], "N": [[2.24, 7.28, 10.12], [7.48, 1.98, 3.92], [5.55, 5.51, 0.59], [3.62, 2.92, 10.22], [7.25, 7.2, 2.12], [3.42, 4.98, 5.01], [2.43, 3.75, 6.98], [4.94, 8.26, 1.36], [3.49, 9.76, 6.56], [2.16, 6.75, 6.93], [1.04, 8.62, 5.05], [2.45, 7.02, 3.62], [6.32, 10.09, 2.92], [8.17, 1.14, 9.02], [10.14, 2.84, 7.48], [6.8, 8.95, 7.41], [9.31, 0.06, 6.5], [9.15, 7.56, 6.96]], "O": [[1.81, 1.87, 2.16], [4.62, 7.69, 8.44], [3.76, 1.91, 4.93], [6.01, 6.19, 6.94], [5.6, 1.01, 9.03], [0.56, 5.02, 5.69], [10.22, 0.28, 0.59], [0.24, 0.48, 3.48], [8.23, 4.73, 3.15], [7.34, 6.62, 9.12], [8.12, 1.56, 1.49], [4.8, 0.94, 1.44], [1.03, 3.83, 10.26], [4.96, 6.04, 3.23], [5.84, 0.49, 5.48], [3.34, 10.02, 9.45], [6.05, 3.2, 1.62], [1.31, 9.17, 7.94], [9.63, 7.91, 9.59], [4.76, 7.61, 5.58], [8.59, 3.92, 0.79], [2.7, 9.67, 1.67], [9.98, 6.07, 1.08], [2.19, 1.41, 7.97], [8.47, 4.46, 5.7], [9.92, 6.54, 3.7], [3.13, 4.46, 2.2], [1.2, 1.63, 5.47], [9.55, 5.42, 8.56], [10.2, 3.36, 3.47], [4.02, 5.27, 8.63], [7.4, 2.32, 6.82], [3.76, 9.69, 4.11], [6.56, 3.98, 9.03], [7.82, 9.18, 4.86], [5.75, 4.1, 5.22], [7.53, 9.64, 0.28], [0.49, 8.41, 2.16], [4.77, 2.88, 7.44]], "Si": [[8.8, 7.0, 8.56], [4.22, 0.41, 5.36], [1.35, 2.41, 6.98], [7.02, 0.28, 4.37], [8.7, 0.64, 0.24], [3.33, 5.63, 3.41], [0.89, 7.65, 3.61], [2.14, 5.25, 6.17], [5.67, 6.72, 1.78], [5.54, 7.83, 7.09], [8.28, 8.98, 6.45], [2.59, 10.1, 7.94]]}}, "density": {"method": "The volume that VASP's r²SCAN+rVV10 gave after the learned potential's quench.", "known_error": "It was 4% from the measured density (root mean square) in 45 oxide glasses and dense films.", "g_per_cm3": 3.0}, "thermal_conductivity": {"method": "Calculated by the harmonic theory of Allen and Feldman, in r²SCAN+rVV10 without spin, by our plane-wave PAW DFT code. That relaxed the cell's atoms again at its volume, to 0.003 eV/Å, and found its force constants by perturbation theory, at 500 eV and Γ. They were interpolated to 4×4×4 wavevectors, with the long-ranged forces of the Born charges. A mode's diffusivity sums its couplings to the others by the heat flux, and we gave that sum's delta function a Gaussian's standard deviation of 1.7 meV, which is four spacings of the lower half of the modes. The modes have Bose–Einstein statistics, and the structure is frozen at every temperature. Anharmonicity, the long free paths of sound waves, any electrons' heat and a film's interfaces are left out.", "known_error": "It usually reads low, and it failed its check on films. For about 55 bulk oxide glasses at room temperature, it gave a median 0.8 of the measured value, and 0.65 to 1.1 for eight in ten. About a quarter of those were measured as diffusivities, which we multiplied by our own heat capacities. For 19 oxide and nitride films the median was 0.8 too, but that range was 0.5 to 1.6, and it predicted the changes between one laboratory's films no better than assuming none. In–Zn and In–Ga–Zn oxides read 0.45 to 0.75, and no oxide of Hf or Zr could be checked. Other temperatures are nearly unchecked, and the cold values can be much lower still, as Si₃N₄'s was at 100 K.", "cautions": ["Some of these results are doubtful; see the notes after them."], "at_300_k_w_per_m_k": 1.38, "along_x_y_and_z_at_300_k_w_per_m_k": [1.38, 1.44, 1.32], "by_temperature_w_per_m_k": {"100 K": 0.527, "150 K": 0.836, "200 K": 1.07, "250 K": 1.25, "300 K": 1.38, "400 K": 1.55, "500 K": 1.65, "600 K": 1.72}, "notes_on_the_results": {"cautions": ["In this cell, halving or doubling the Gaussian changes the value at 100 K by 13%."]}}, "dielectric_response": {"method": "Perturbation theory in r²SCAN+rVV10 by our DFT code, on a shifted 2×2×2 mesh, with the ions' part from the harmonic modes at Γ. One soft mode can dominate that part in a cell.", "known_error": "These weren't themselves checked against measurements. In 356 oxide cells both constants were a median 2% above those of a method in VASP, whose static constant erred by about 25% against measured oxides. That one was 1.6 to 1.8 times too high for five of nine films with much La or Zr, and only 0.4 to 0.6 of the four highest measured constants, those of Nb₂O₅, SrTa₂O₆, LaLuO₃ and a bismuth borate.", "electronic_dielectric_constant": 3.13, "static_dielectric_constant": 7.76, "mean_born_charges_e": {"Al": 2.74, "N": -2.21, "O": -1.91, "Si": 3.14}}, "run_times": ["r²SCAN+rVV10 relaxation, perturbation theory with a field and Allen–Feldman sums in our DFT code (97 atoms): 331 s on 16 vCPUs (AMD EPYC)."]}